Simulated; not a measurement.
{"formula": "C20H34N4O8", "space_group": "P-1", "property": "relaxed structure and formation energy", "method": {"name": "r²SCAN+rVV10", "program": "dft", "known_error": "On molecular and organic crystals with hydrogen in our tests, none with a Hubbard U, it put 14 formation energies 0.1 eV per atom below their measured enthalpies, and made volumes 5% too small, on average. Its competing phases and elements may have used any of our builds. Put on one zero, their energies agreed within 0.13 meV per atom in nine of ten, but about one magnetic run in fifty ended in another state."}, "notes": ["The hull is built from a list of measured and predicted phases of these elements, in the same method. Most of those were relaxed by a learned potential and then loosely by DFT, which in a few left the potential's cell as it was.", "The formation energy leaves out zero-point energy, which matters with so much hydrogen, and in our tests those of compounds rich in N–H bonds lay 0.06 to 0.19 eV per atom below their measured enthalpies.", "The cohesive energy is relative to free atoms, and not to free molecules.", "An organic compound can lie far above the hull and still keep, since its bonds change only over high barriers.", "The groups are judged by their atoms' distances, and leave out bonds to metals.", "A label such as C1 counts that element's sites, in the structure's order.", "The formation energy is relative to graphite, H₂ molecules, O₂ molecules and N₂ molecules.", "Our list of phases has no other structure of this formula, so none was compared.", "In a crystal of molecules, the gap in r²SCAN+rVV10 was typically 35 to 45% narrower than by G₀W₀ in our tests."], "values": {"formation_energy_eV_per_atom": -0.413, "energy_above_hull_meV_per_atom": 96, "cohesive_energy_eV_per_atom": 4.59, "band_gap_eV": 3.68, "gap_is_direct": true, "least_direct_gap_eV": 3.68, "density_g_per_cm3": 1.45, "volume_Å3_per_atom": 7.94, "magnetic_order": "none", "covalent_groups_of_non_metals_per_formula_unit": {"C6H13N2O": 2, "C8H4O4": 1, "H2O": 2}, "dimensions_of_bonding": 0, "is_polar": false, "nearest_neighbours_Å": {"H–O": 0.98, "H–N": 1.02, "C–H": 1.08, "C–O": 1.24, "C–C": 1.39}, "neighbours": {"C1 and C8": "2 H at 1.09 Å (106 to 107° apart) and 2 C at 1.51 to 1.53 Å (C–C–C 112°)", "C2 and C4": "2 H at 1.09 Å (108 to 110° apart), 1 N at 1.49 Å and 1 C at 1.51 to 1.52 Å (N–C–C 110°)", "C3": "1 H at 1.10 Å and 3 C (1 at 1.52 and 2 at 1.53 Å)", "C5": "2 O at 1.25 and 1.27 Å (124° apart) and 1 C at 1.51 Å", "C6": "1 O at 1.24 Å, 1 N at 1.34 Å (O–C–N 122°) and 1 C at 1.52 Å", "C7 and C10": "1 H at 1.08 Å and 2 C at 1.39 to 1.40 Å (C–C–C 120 to 121°)", "C9": "3 C (2 at 1.40 and 1 at 1.51 Å)", "H1, H5, H6, H7, H8, H9, H11, H12, H14, H15 and H17": "1 C at 1.08 to 1.10 Å", "H2, H3 and H10": "1 N at 1.02 to 1.04 Å, facing 1 O at 1.78 to 1.94 Å (N–H···O 158 to 160°)", "H4": "1 N at 1.05 Å, facing 1 O at 1.74 Å (N–H···O 165°)", "H13 and H16": "1 O at 0.98 to 0.99 Å, facing 1 O at 1.71 to 1.73 Å (O–H···O 167 to 176°)", "O1, O3 and O4": "1 C at 1.24 to 1.27 Å", "O2": "2 H at 0.98 and 0.99 Å (104° apart)", "N1": "2 H at 1.04 and 1.05 Å (105° apart) and 2 C at 1.49 Å (C–N–C 111°)", "N2": "2 H at 1.02 Å (117° apart) and 1 C at 1.34 Å"}, "lowest_mixture_of_other_formulas": [{"formula": "NH3·H2O", "space_group": "Pbca", "share_of_atoms": 0.424, "formation_energy_eV_per_atom": -0.675}, {"formula": "C", "share_of_atoms": 0.28}, {"formula": "H2O", "space_group": "R-3", "share_of_atoms": 0.182, "formation_energy_eV_per_atom": -1.067, "structure_is_from": "the Materials Project"}, {"formula": "CH4", "space_group": "I-43m", "share_of_atoms": 0.114, "formation_energy_eV_per_atom": -0.258, "structure_is_from": "the Materials Project"}], "energy_above_that_mixture_meV_per_atom": 96}, "structure": {"cell": {"a": 6.423, "b": 7.608, "c": 11.368, "alpha": 77.79, "beta": 76.87, "gamma": 79.73}, "sites": [["C", "2i", 0.044, 0.0205, 0.2764], ["C", "2i", 0.1452, 0.1938, 0.2275], ["C", "2i", 0.1737, 0.9477, 0.636], ["C", "2i", 0.2115, 0.6212, 0.7434], ["C", "2i", 0.275, 0.6848, 0.1], ["C", "2i", 0.2841, 0.1178, 0.5958], ["C", "2i", 0.3135, 0.9885, 0.9624], ["C", "2i", 0.3212, 0.7894, 0.6942], ["C", "2i", 0.392, 0.8476, 0.0485], ["C", "2i", 0.4202, 0.1388, 0.9138], ["H", "2i", 0.0204, 0.9651, 0.1997], ["H", "2i", 0.0052, 0.2824, 0.5558], ["H", "2i", 0.0445, 0.6994, 0.9065], ["H", "2i", 0.0613, 0.4579, 0.1323], ["H", "2i", 0.1598, 0.9211, 0.3209], ["H", "2i", 0.1445, 0.9145, 0.5521], ["H", "2i", 0.1837, 0.2465, 0.301], ["H", "2i", 0.1693, 0.5693, 0.6705], ["H", "2i", 0.1657, 0.9799, 0.9348], ["H", "2i", 0.2379, 0.3863, 0.5179], ["H", "2i", 0.2928, 0.1726, 0.1597], ["H", "2i", 0.3161, 0.5161, 0.7918], ["H", "2i", 0.3172, 0.6, 0.337], ["H", "2i", 0.3732, 0.8285, 0.7691], ["H", "2i", 0.3584, 0.2456, 0.8461], ["H", "2i", 0.3936, 0.703, 0.4207], ["H", "2i", 0.4671, 0.7568, 0.6277], ["O", "2i", 0.121, 0.6701, 0.0513], ["O", "2i", 0.2969, 0.6147, 0.4229], ["O", "2i", 0.3331, 0.5719, 0.1881], ["O", "2i", 0.4749, 0.1119, 0.6035], ["N", "2i", 0.007, 0.6625, 0.8316], ["N", "2i", 0.1675, 0.2707, 0.5509]], "relaxed_in": "r²SCAN+rVV10", "before_relaxation": {"source": "a measured one from the Crystallography Open Database", "space_group": "P-1", "cell": {"a": 6.51, "b": 7.778, "c": 11.686, "alpha": 76.43, "beta": 76.97, "gamma": 80.89}, "sites": [["C", "2i", 0.0391, 0.0263, 0.2746], ["C", "2i", 0.1401, 0.1987, 0.2251], ["C", "2i", 0.1741, 0.9474, 0.6394], ["C", "2i", 0.211, 0.625, 0.7462], ["C", "2i", 0.2697, 0.6878, 0.0976], ["C", "2i", 0.285, 0.1169, 0.5974], ["C", "2i", 0.3159, 0.9908, 0.9627], ["C", "2i", 0.3197, 0.7929, 0.6975], ["C", "2i", 0.3898, 0.8499, 0.0471], ["C", "2i", 0.4258, 0.1385, 0.9154], ["H", "2i", 0.0172, 0.9804, 0.2084], ["H", "2i", 0.023, 0.267, 0.5571], ["H", "2i", 0.043, 0.689, 0.9017], ["H", "2i", 0.054, 0.452, 0.1349], ["H", "2i", 0.135, 0.9389, 0.3167], ["H", "2i", 0.1456, 0.916, 0.5684], ["H", "2i", 0.1789, 0.2372, 0.2898], ["H", "2i", 0.1801, 0.5837, 0.6805], ["H", "2i", 0.1915, 0.9856, 0.9378], ["H", "2i", 0.234, 0.37, 0.5259], ["H", "2i", 0.2684, 0.1787, 0.1666], ["H", "2i", 0.3048, 0.5326, 0.7863], ["H", "2i", 0.31, 0.602, 0.3396], ["H", "2i", 0.3636, 0.8267, 0.7624], ["H", "2i", 0.3758, 0.2306, 0.8583], ["H", "2i", 0.376, 0.689, 0.4192], ["H", "2i", 0.446, 0.7694, 0.6384], ["O", "2i", 0.1232, 0.6726, 0.0469], ["O", "2i", 0.2938, 0.6127, 0.419], ["O", "2i", 0.3203, 0.5779, 0.186], ["O", "2i", 0.4727, 0.1133, 0.6029], ["N", "2i", 0.01, 0.6594, 0.8326], ["N", "2i", 0.1703, 0.2655, 0.5525]]}}, "measured": ["Measured at 200 K: a = 6.510 Å, b = 7.778 Å, c = 11.686 Å, α = 76.43°, β = 76.97° and γ = 80.89° (Smith and Wermuth, Acta Crystallographica C, 2011; COD 2018161). The relaxed volume is 6.0% smaller. In the measured cell, the relaxed fractional coordinates put every atom but H within 0.10 Å of its measured place, and every H within 0.21 Å. A measured place of H is often rough, above all where it was found with X-rays, which hardly see H and put it too near the atom that it is bonded to."], "notes_on_the_results": {"notes": ["DFT reaches this structure both by itself and after a learned potential has taken the relaxation's first steps. No distortion of lower symmetry was looked for, except any that an order of spins or orbitals brings, so the crystal may be unstable against one.", "Its volume ends 6% smaller than in the measured structure from which it began. The calculation leaves out thermal and zero-point expansion.", "The strongest bonds, judged by their lengths, form separate C₆H₁₃ON₂, C₈H₄O₄ and H₂O groups, and the shortest contact between those is H–O at 1.71 Å. Between atoms other than H it is O–O at 2.68 Å.", "No moments survive from a start with parallel spins.", "The band gap is direct, at the zone-boundary point k = (0.5, 0, 0). The valence bands are as high at a point near k = (0.4, 0.25, 0.44), to within 0.01 eV. Here k is in the reciprocal axes of the conventional cell."]}, "run_times": {"relaxation_and_ground_state": ["The learned potential PET-MAD, first guess at the structure, which DFT may not use (66 atoms): 48 s on 4 vCPUs (AMD EPYC).", "r²SCAN+rVV10 single point, 2 runs (66 atoms, 24 k-points, spin-polarised): 14 to 16 s each on 16 vCPUs (AMD EPYC).", "r²SCAN+rVV10 relaxation, 5 runs (66 atoms): from 10 s (24 k-points, 2 steps) to 34 s (24 k-points, 14 steps) on 16 vCPUs (AMD EPYC), summing to 1.8 min.", "r²SCAN+rVV10 single point with band energies, 2 runs (66 atoms, 24 k-points): 22 s (bands at 75 k-points) and 34 s (bands at 108 k-points) on 16 vCPUs (AMD EPYC).", "Together these used 55 vCPU-minutes."]}}